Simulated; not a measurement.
{"property": "adsorption energy beyond DFT", "adsorbate": "NH3", "adsorbate_name": "ammonia", "adsorbate_formula": "H3N", "surface": "bare monoclinic HfO₂(001)", "series": ["Adsorption of the hydrides of C, N, O and F on bare monoclinic HfO₂(001), changing the element", "Adsorption of the hydrides of group 15 on bare monoclinic HfO₂(001), changing the element", "Adsorption of NHx on bare monoclinic HfO₂(001), changing the number of H", "Adsorption of NH3 on bare HfO₂, changing its form and face", "Adsorption of NH3 on monoclinic HfO₂(001), changing how the surface is ended"], "definition": "The energy of the slab with one adsorbate, less those of the relaxed clean slab and the free adsorbate, so that a negative one means binding. It has no zero-point, thermal or spin–orbit term.", "slab": "The slab was cut from the bulk crystal, with 4 trilayers, of which the lowest is held. Its back is bare and relaxed. Its cell has 64 O and 32 Hf, and one adsorbate on one side, which is 0.95 per nm².", "structures": "A value beyond DFT is from single points on r²SCAN+rVV10's lattice and structures, and not at its own minimum. The structure with the adsorbate is the lowest found in which it stays whole, from poses that learned potentials proposed. Its N is bonded to 1 Hf of the surface. It donates 1 hydrogen bond.", "methods": {"RPA": "Exact exchange and the RPA's correlation on PBEsol's orbitals, with PAW, cutoffs of 570 eV for the orbitals and 200 eV for the response, and the DFT code's own corrections for that cutoff and for the mesh. It takes the whole slab, without spin, in a cell 22 Å high, with the Γ point, and the free adsorbate in a box. rSE adds renormalised single excitations.", "the functionals": "Plane-wave PAW DFT, with a dipole correction and Gaussian smearing of 0.01 eV, extrapolated to none. r²SCAN+rVV10 relaxed the slabs at a cutoff of 570 eV with the Γ point. rev-vdW-DF2, RPBE-D3, HSE06-D3 and ωB97M-V are self-consistent single points on those structures, at 510 eV (570 for ωB97M-V). D3 is the dftd3 library's, with zero damping for RPBE and Becke–Johnson damping for HSE06. The free adsorbate is in a box, at Γ. The DFT code's cutoffs are the middle of a smooth edge, and its single points have its search for lower electronic states. The slab's runs have no spin, and that with the adsorbate was tested for a magnetic state."}, "known_errors": {"beyond DFT": "This sort of face and adsorbate is unchecked against measurements. Against 13 measured energies of small molecules on bare TiO₂, RPA+rSE erred by 0.23 eV (29%) on average, nearly all by binding too strongly, which missed our marks; RPA erred by 0.06 eV (8%) on average, which met our marks; r²SCAN+rVV10 erred by 0.14 eV (18%) in the same cases. rSE can overshoot in bonds to a metal with an empty d shell. In 76 adsorptions on covalent faces, mostly weak ones (with a median of 0.4 eV), correcting a cluster to CCSD(T) moved RPA+rSE by 0.03 eV (6%) on average, and the RPA alone lay 0.09 eV (17%) from the result. In tests of convergence alone, a finer mesh or a higher response cutoff moved the RPA by 0.01 eV (1%) on average.", "the functionals": "Against 25 measured energies of small molecules on bare MgO, TiO₂ and ZnO, r²SCAN+rVV10 passed our check. It missed them by 0.12 eV on average (20% of their mean), always binding too strongly, and changes between like cases by 0.08 eV (23%). The other methods' errors in the energies were 9% in rev-vdW-DF2, 17% in RPBE-D3, 24% in HSE06-D3 and 19% in ωB97M-V. In 76 adsorptions of molecules on silicon and, less often, its oxide and nitride, mostly weak ones, the mean differences from our values corrected to CCSD(T) were 8% (0.05 eV) for r²SCAN+rVV10, 10% for rev-vdW-DF2, 12% for ωB97M-V, 15% for RPBE-D3 and 17% for HSE06-D3. In 70 random cases, two searches that were at least as thorough as this one differed by over 0.05 eV in five (by up to 1.2 eV, or about 50%), and in a sixth only one of them found a minimum with the molecule whole. So a lower structure is missed in a few per cent or more. In 25 cases, 1.3 to 2 times the area moved the energy by 0.02 eV on average (1%), and 0.19 at most. In 27 cases on nine crystalline faces, a slab half as thick again moved it by 0.01 eV on average (1%) and 0.08 at most, but on rutile TiO₂(110) the thickness moved it by up to 0.3 eV (12%)."}, "notes": ["The energies here count from a higher, metastable form."], "adsorption_energy_eV": {"RPA+rSE": -1.64, "RPA": -1.52, "r²SCAN+rVV10": -1.64, "rev-vdW-DF2": -1.45, "RPBE-D3": -1.32, "HSE06-D3": -1.58, "ωB97M-V": -1.63}, "agreement": "All the methods agree on the sign.", "parts_of_RPA+rSE_eV": {"without_correlation": -0.92, "RPA_correlation": -0.6, "single_excitations": -0.12}, "structure": {"about": "In Å, from the slab's nearest atom, with z along the outward normal.", "cell_ang": [[10.179, 0.0, 0.0], [0.0, 10.368, 0.0], [0.0, 0.0, 27.0]], "adsorbate": ["N 0.43 2.76 1.10", "H 0.51 1.74 1.11", "H 1.03 3.11 1.84", "H -0.53 3.02 1.33"], "nearest_atoms_of_the_slab": ["O 0.00 0.00 0.00", "Hf 1.17 3.85 -0.84", "O -2.34 2.63 -0.29", "O -0.02 5.27 -0.02", "O 2.85 2.63 -0.34", "Hf -1.17 1.26 -1.16", "O 0.41 2.35 -2.04", "Hf 1.21 -1.30 -0.92", "O 2.47 -0.02 -1.69", "Hf -3.90 3.90 -0.92"]}, "run_times": ["the RPA on PBEsol's orbitals, in the DFT code, 2 runs (96 to 100 atoms): 39 to 48 s each on one H200.", "the RPA on PBEsol's orbitals, for the free adsorbate, in the DFT code (4 atoms): 13 s on one H100."]}